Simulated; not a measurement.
{"formula": "NaPu3Cl8", "space_group": "R-3m", "property": "magnetic ordering temperature, exchange couplings and magnons", "method": {"name": "r²SCAN linear response, with a classical Monte Carlo", "program": "The DFT code and UppASD 6.0.2", "known_error": "Our tests had too few crystals with such spins to give its error, but a weak ferromagnet's temperature can be over ten times too high."}, "notes": ["These values belong to the calculated collinear order, which may well not be the real one, and another order would have others.", "The spins are turned slightly, with all the electrons free to relax, and the energy is mapped on E = −Σ J e·e over pairs of unit vectors, so a positive J favours parallel spins.", "The response is on a k-mesh of 500 points, with 132 empty bands and a smearing of 0.1 eV.", "The Curie–Weiss temperature is much rougher than an ordering temperature, and can have the wrong sign where couplings compete.", "The remaining notes are on the crystal's structure and ground state.", "A partly filled 5f shell has several states in r²SCAN, and a calculation can end in one that is up to 0.1 eV per atom above the lowest, with another gap and another ranking of the magnetic orders. In our tests, r²SCAN's volumes for metals with moments on plutonium ran from 6% too small to 10% too large. In our tests, r²SCAN put plutonium's dihalides, Pu₂Cl₅ and Pu₂Br₅ 50 to 150 meV per atom below mixtures of the metal and the trihalide. That is doubtful, since a study of the phase diagram of Pu and PuCl₃ found no lower chloride (Los Alamos report LADC-5728).", "The ground state's moments on plutonium are the spins alone, without the orbital moments that spin–orbit coupling brings. The real moments on plutonium, and their order, may be quite different, and in many such metals they vanish.", "Without a U, r²SCAN+rVV10 can turn an insulating oxide or halide with moments into a metal.", "r²SCAN+rVV10 can give a metal moments that are too large, or that the real one lacks, and can choose the wrong order."], "caution": "Some of these results are doubtful; see the notes after them.", "structure": {"cell": {"a": 9.57, "c": 11.778}, "sites": [["Na", "3a", 0, 0, 0], ["Pu", "9e", 0.5, 0, 0], ["Cl", "6c", 0, 0, 0.2515], ["Cl", "18h", 0.1664, 0.8336, 0.5827]], "relaxed_in": "r²SCAN+rVV10", "starting_structure": "a calculated one from the Alexandria database"}, "values": {"curie_temperature_K": null}, "ground_state": {"method": "r²SCAN+rVV10", "program": "dft", "energy_above_hull_meV_per_atom": 20, "magnetic_order": "ferromagnetic"}, "notes_on_the_results": {"notes": ["Because of the f moments of Pu, none of the figures below is given as a value.", "An oxide or a halide without a gap is often a false metal, whose couplings can be far from the real crystal's.", "In this calculation it is a metal. Its spins are Pu 5.66 μB, with what they induce around them. Spin–orbit coupling is left out, and the functional describes the f moments of Pu badly, so what follows may be far from the truth.", "The chief couplings in meV, each with the first atom's number of such neighbours: Pu–Pu +3.48 (4 at 4.79 Å), +1.77 (4 at 4.80 Å), +0.29 (2 at 6.78 Å), +0.08 (4 at 6.78 Å).", "All of one atom's couplings add up to: Pu +22.2 meV. The model fades them out between 7 and 14 Å, and each sum is of the faded ones, though the chief couplings are given whole.", "In the model this order is stable against every small turn, so no spiral, canting or other order lies lower.", "In a classical Monte Carlo (UppASD) it orders at 63 K, against 86 K in mean field. The Curie–Weiss temperature is +86 K.", "Magnons, by UppASD's linear spin-wave theory without anisotropy: their band is 11 meV wide, and the stiffness D of ħω = Dq² is 31 meV Å², the geometric mean of three principal values that run from 23 to 37. That is an exchange stiffness A of 0.69 pJ/m. The higher magnons would be broadened by the electrons' spin flips.", "The remaining notes are on the crystal's structure and ground state.", "The crystal's relaxation moved far from the starting structure.", "The crystal's structure is within 0.1 Å of space group Pm-3m.", "The crystal's strongest bonds, judged by their lengths, formed layers before its relaxation, and now form a three-dimensional network.", "The ground state's Fermi level lies less than 0.1 eV below a gap of about 0.6 eV, with 1 hole between them for every 12 atoms. DFT can miss strong correlation in the 5f bands of plutonium, so the real states at the Fermi level may be quite different."]}, "run_times": {"this_property": ["r²SCAN single point (12 atoms, 54 k-points, spin-polarised, light settings): 51 s on 4 vCPUs (Intel Xeon).", "r²SCAN single point with exchange couplings (12 atoms, 500 k-points, spin-polarised): 30 min on 32 vCPUs (Intel Xeon).", "UppASD, classical Heisenberg Monte Carlo temperature scan with the model's ground state and spin waves (3 spins and 156 couplings per cell, supercells of some thousands of spins): 25 s on 16 vCPUs (AMD EPYC).", "Together these used 16 vCPU-hours."]}}